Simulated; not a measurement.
{"formula": "CaEr2S4", "space_group": "Pnma", "property": "large polarons", "method": {"name": "r²SCAN, by Fröhlich's model and Feynman's solution of it, from the band masses, the Born charges and the vibrations at Γ", "program": "our DFT code", "known_error": "In our tests on six simple semiconductors and halides, the electrons' coupling lay within 20% of the value that follows from measurements in five (listed by Devreese, arXiv:cond-mat/0004497) and was half of it in CuCl (whose measured phonon we took from memory), and holes, edges of d or f bands and compounds of Pb, Bi or Po weren't tested; none of those tests used our PAW files with 4f in the core."}, "notes": ["With 4f held in the core, the band edges are those of the other electrons, and the real crystal may have a 4f level between them.", "Masses are in electron masses, at the polar phonons' energy from each band edge, and α is the Fröhlich coupling. The model leaves out short-range forces, which can trap a carrier whatever its α.", "The remaining notes are on the crystal's structure and ground state.", "Er is calculated as trivalent, with its 4f electrons held in the core, so their moment and levels are left out. Its PAW file is pslibrary's, regenerated with an added f projector that was set by agreement with VASP.", "The gap in r²SCAN is typically 20 to 30% too narrow, by our tests."], "caution": "The crystal's structure or ground state is in some doubt; see the notes after the results.", "structure": {"cell": {"a": 12.871, "b": 3.861, "c": 13.034}, "sites": [["Ca", "4c", 0.1307, 0.25, 0.0828], ["Er", "4c", 0.3533, 0.25, 0.2975], ["Er", "4c", 0.3927, 0.25, 0.9168], ["S", "4c", 0.0301, 0.25, 0.8818], ["S", "4c", 0.2426, 0.25, 0.4739], ["S", "4c", 0.2825, 0.25, 0.7379], ["S", "4c", 0.4663, 0.25, 0.1177]], "relaxed_in": "r²SCAN", "starting_structure": "a calculated one from the Materials Project"}, "values": {"electron_frohlich_coupling": 1.51, "electron_polaron_binding_meV": 60, "electron_polaron_mass_m_e": 0.65, "hole_frohlich_coupling": 2.07, "hole_polaron_binding_meV": 84, "hole_polaron_mass_m_e": 1.3, "mean_longitudinal_polar_phonon_meV": 39}, "ground_state": {"method": "r²SCAN", "program": "our DFT code", "energy_above_hull_meV_per_atom": 0, "magnetic_order_without_4f_moments": "none"}, "notes_on_the_results": {"notes": ["ε∞ is 5.60 and ε₀ is 14.8, and 1/ε∞ − 1/ε₀, as a mean over directions, is 0.111. The longitudinal polar modes that screen most lie between 36 and 42 meV.", "Electrons, at Γ: the conductivity mass is 0.47, and α uses ⟨√m⟩² = 0.52. Summed over the polar modes, α is 1.51, and with a mean phonon of 39 meV the length √(ħ/2mω) is 13.7 Å. The polaron is bound by 59.8 meV, and its mass is 0.65. With the band's anisotropy, the coupling adds to the polaron's mass, to first order, as α = 1.70 would in a round band. By direction and band, the masses run from about 0.26 to 1.2 or more, so one mass stands for them only roughly.", "Holes, at Γ: the conductivity mass is 0.75, and α uses ⟨√m⟩² = 1.0. Summed over the polar modes, α is 2.07, and with a mean phonon of 39 meV the length √(ħ/2mω) is 9.7 Å. The polaron is bound by 83.9 meV, and its mass is 1.3. With the band's anisotropy, the coupling adds to the polaron's mass, to first order, as α = 2.94 would in a round band. By direction and band, the masses run from about 0.28 to 3.5 or more, so one mass stands for them only roughly.", "Each band within 0.12 eV of an edge is calculated out to 0.4 Å⁻¹ from it, and interpolated smoothly between the calculated directions. The conductivity mass is from the carriers' mean squared speed in those bands, by Boltzmann's weights. Their kT is set to two fifths of the phonons' energy, so that a parabolic band's current would be carried at that energy.", "For the coupling and the range of masses, a band is taken as a parabola in each direction, which understates α and the polaron's mass where it flattens further out. Where it doesn't reach the phonons' energy, the parabola is fitted where it comes nearest to that, and is rough. In the coupling, a split-off band counts by its Boltzmann factor at 300 K, or is left out if it's over 0.04 eV away and flat in some direction. A polaron's mass is the conductivity mass times the factor that Feynman's whole solution gives for the ellipsoid that best fits its band.", "The remaining notes are on the crystal's structure and ground state.", "Learned potentials relaxed some other structures of this formula and put them higher, and DFT didn't calculate them, so one may still be lower."]}, "run_times": {"this_property": ["Our DFT code, r²SCAN DFPT Γ-point phonons, permittivity and Born charges with their ground state (28 atoms, 24 k-points, 160-point k-mesh for the field's response in a reduced basis): 24 min on 16 vCPUs (AMD EPYC).", "Our DFT code, r²SCAN single point with band energies (28 atoms, 20 k-points, bands at 56 k-points): 23 s on 16 vCPUs (AMD EPYC).", "Together these used 6.6 vCPU-hours."]}}